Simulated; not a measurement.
{"formula": "KTaS5", "space_group": "P2_1/c", "property": "point defect", "of": {"defect": "O on S's site", "site": ["S", "4e", 0.2046, 0.2167, 0.8128]}, "method": {"name": "r²SCAN supercell at one k-point, searched from several starting structures in PBEsol, corrected for its size, and set against HSE06's band edges", "program": "VASP 6.6.1, with our DFT code for the band edges and the permittivity, and pydefect 0.10.1 for the correction", "known_error": "This sort of defect wasn't checked systematically, but donors' levels deeper than 0.1 eV were 0.4 eV from measured ones on average, and anion vacancies' 0.6 eV, and localised holes were up to 0.8 eV too deep; formation energies were 0.5 eV off for Schottky and Frenkel pairs, nearly all in halides, and a like calculation of neutral oxygen vacancies was 0.8 eV off."}, "notes": ["The remaining notes are on the crystal's structure and ground state.", "The gap in r²SCAN is typically 20 to 30% too narrow, by our tests."], "caution": "Some of these results are doubtful; see the notes after them.", "values": {"host_band_gap_eV": 2.42, "stable_charges": [1, 0, -2], "transition_levels": [{"charges": "+1/0", "above_valence_band_eV": 0.14, "below_conduction_band_eV": 2.28}, {"charges": "0/-2", "above_valence_band_eV": 1.64, "below_conduction_band_eV": 0.78}], "formation_energy_with_fermi_level_at_valence_band_top_eV": {"+1": 1.34, "0": 1.48, "-1": 3.33, "-2": 4.76}, "formation_energy_with_fermi_level_in_mid_gap_eV": 1.48, "growth_for_these_energies": {"favours_the_defect": "most", "chemical_potentials_from_elements_at_0_K_eV": {"O": -2.77, "S": 0.0}, "in_equilibrium_with": ["elemental S", "solid K₃Ta₂S₁₁ from the Materials Project", "solid KTa₅O₁₃ from the Materials Project"]}, "unpaired_electrons": {"+1": 1, "0": 0, "-2": 0}, "capture_of_a_carrier": {"charge_before": -2, "captures": "hole", "zero_phonon_line_eV": 1.43, "relaxation_energy_eV": 0.29, "mean_phonon_energy_meV": 26, "huang_rhys_factor": null, "classical_barrier_to_nonradiative_capture_eV": 1.1, "emission_peak_if_radiative_eV": 1.14, "emission_width_at_300_K_eV": 0.3}}, "structure": {"cell": {"a": 15.388, "b": 6.466, "c": 15.615, "beta": 120.47}, "sites": [["K", "4e", 0.1493, 0.1392, 0.0852], ["K", "4e", 0.3496, 0.6371, 0.9323], ["Ta", "4e", 0.0362, 0.0659, 0.7444], ["Ta", "4e", 0.4649, 0.5815, 0.7084], ["S", "4e", 0.0402, 0.6508, 0.3775], ["S", "4e", 0.0572, 0.5966, 0.1094], ["S", "4e", 0.1112, 0.7308, 0.7378], ["S", "4e", 0.1237, 0.1622, 0.3751], ["S", "4e", 0.2046, 0.2167, 0.8128], ["S", "4e", 0.297, 0.7385, 0.6056], ["S", "4e", 0.3754, 0.6464, 0.2496], ["S", "4e", 0.3885, 0.2471, 0.6263], ["S", "4e", 0.4453, 0.083, 0.0538], ["S", "4e", 0.4594, 0.1342, 0.3372]], "relaxed_in": "r²SCAN", "starting_structure": "a measured one from the Crystallography Open Database"}, "ground_state": {"method": "r²SCAN", "program": "our DFT code", "energy_above_hull_meV_per_atom": 0, "magnetic_order": "none"}, "notes_on_the_results": {"notes": ["Charges from +2 to −2 were calculated, in a supercell of 112 atoms whose images lie 12.9 Å apart. There, at one mean-value k-point, away from Γ, VASP relaxed 18 defect structures with PBEsol, and then, with r²SCAN, the best at each charge that the defect held. A relaxation stops, often at its first step in the second functional, once it is predicted to gain under 4 meV more in the first or 8 meV in the second, and that gain is counted. One that runs out of steps may have up to 50 meV left. The size correction (after Kumagai and Oba) uses a static permittivity taken as 6.7 to 13.0 by axis. In our DFT code's perturbation theory with r²SCAN a polar vibration is too near zero in frequency to fix the permittivity, and that vibration is taken as real and very soft. Of three sites it is on the one that is lowest at a charge of 0, by 0.24 and 0.30 eV in PBEsol. Its other charges were started only there, and on another site its levels may differ. Of the ten sites that S has, only three were calculated.", "Aligned by the mean electrostatic potential, HSE06's valence-band top lies 0.37 eV below r²SCAN's, and its conduction-band bottom 0.26 eV above r²SCAN's, whose gap is 1.79 eV with the supercell's settings. These values leave out spin–orbit coupling, which hardly changes the ground state's gap. Unless it is said below, a deep level stays put while those edges move, so its depth changes by that edge's shift.", "At the level (+1/0) the hole is localised on and around one S (one with 2 K and 2 Ta neighbours). Its energy is taken from the orbital that it empties, in the distorted cell with that orbital filled, since r²SCAN would spread it out, and moves with the valence-band top from r²SCAN to HSE06. In our tests holes that spread this far over their neighbours came out 0.2 to 0.3 eV too deep in a cell of the usual size. The level (0/−2) takes more than one electron at once (negative U), and there the charge −1 lies 0.21 eV higher.", "At a charge of 0, it has 1 S at 1.71 Å and 1 Ta at 2.02 Å, where S had 1 S at 2.08 Å and 1 Ta at 2.45 Å, and lies 0.5 Å off the site. At a charge of −2, it has 1 Ta at 1.76 Å, where S had 1 S at 2.08 Å and 1 Ta at 2.45 Å (of which 1 S is now 2.92 Å away), and lies 0.7 Å off the site. At a charge of +1 the defect has the localised hole. 22% of its orbital is on one S, with 20% in all on two more S nearby. The first S's 2 bonds to Ta, of 2.48 Å, change by between −0.02 and +0.05 Å, and its 2 bonds to K, of 3.29 Å, lengthen by 0.11 Å.", "At a charge of −2 the defect can capture a hole from the valence-band top, which frees 1.43 eV. The atoms then move, by 6.5 amu^½ Å in mass-weighted distance, and give 0.29 eV to phonons, so the emission peaks at 1.14 eV. Of that relaxation, 0.09 eV is the correction for the cell's size, mostly for the ions' polarisation beyond it. The motion and its forces are only those within the cell. By the forces that set off that motion, the phonons' mean energy is 26 meV, and so the Huang–Rhys factor is 11. That makes the band 0.21 eV wide at half its height in the cold, and 0.30 eV at 300 K. The two states' parabolas cross 1.1 eV up, which is the classical barrier to capture without light. Any error in HSE06's gap passes into these energies. This capture is at the level (−1/−2), 1.43 eV above the valence-band top and 0.99 eV below the conduction-band bottom. That isn't among the levels above, since the state at a charge of −1 misses being stable by 0.21 eV where it comes nearest. In that state, with one unpaired electron and 84% of the atoms' spin on two S and one O, it has 1 Ta at 1.80 Å, where S had 1 S at 2.08 Å and 1 Ta at 2.45 Å (of which 1 S is now 2.61 Å away), and lies 0.5 Å off the site. Stiff modes rule the phonons' mean energy, and far softer ones the atoms' motion, so that Huang–Rhys factor can't be trusted. In our tests in GaN, this method's emission peaks were 0.15 to 0.9 eV too low.", "O₂ is taken as no richer than at 1000 K and 1 bar, and all else is at 0 K. With the Fermi level less than 0.04 eV below the conduction-band bottom its energy is below zero, so it would form until it had pushed the Fermi level back.", "At a charge of +1 the hole is no deeper than so loose a carrier can come out too deep, so it may not be localised at all. An electron that might trap itself beside it wasn't sought. Only the nearest neighbours are listed, so longer bonds may be left out. HSE06 often makes so wide a gap too narrow, by a few tenths of an eV or, in the widest, by over 2 eV, so levels may lie further from one edge or both than is given, and one just inside the true gap may be missed. The edges' error also passes into the formation energies of charged states, and of those with a shallow or localised carrier."]}, "run_times": {"this_property": ["Our DFT code, r²SCAN single point (56 atoms, 12 k-points): 2.0 min on 16 vCPUs (Intel Xeon).", "Our DFT code, HSE06 single point with band energies (56 atoms, 9 k-points, bands at 3 k-points): 20 min on 32 vCPUs (Intel Xeon).", "Our DFT code, r²SCAN single point with band energies (56 atoms, 20 k-points, bands at 4 k-points): 38 s on 16 vCPUs (Intel Xeon).", "Our DFT code, r²SCAN DFPT Γ-point phonons, permittivity and Born charges with their ground state (56 atoms, 15 k-points, further k-points of its own for the field's response): 9.4 min on 16 vCPUs (Intel Xeon).", "pydefect, finite-size charge corrections, 27 runs: 2 to 11 s each on 4 vCPUs, summing to 92 s.", "Its runs, timed or not, include those on the perfect crystal, and any on an element, but not those behind its hull of competing phases."]}}